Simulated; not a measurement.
{"material": "amorphous Si₉₁B₉ oxynitride with 90% N", "nominal_atomic_percent": {"B": 3.83, "N": 51.67, "O": 5.74, "Si": 38.75}, "how_its_cells_were_made": "The learned potential PET-MAD-S 1.6 cooled 6 melts of about 101 atoms (starting temperature 3900 to 4300 K) at 110 to 120 K/ps, with its pressure corrected to DFT's, to 45% of their starting temperature, and then to 300 K in a few ps. VASP, in r²SCAN+rVV10 without spin, then relaxed each glass's atoms and volume at 0 K. Springs kept the hot anions from pairing. So fast a quench leaves more disorder than a real glass has, and the composition may really crystallise or unmix.", "caution": "Some of these results are doubtful; see the notes after them.", "cell": "Number 5 of 6. One cell's values scatter about the glass's.", "atoms_in_the_cell": {"B": 4, "N": 52, "O": 6, "Si": 39}, "structure": {"method": "A learned potential's quench, last relaxed in r²SCAN+rVV10 by our DFT code.", "cubic_cell_side_angstrom": 10.39, "positions_angstrom": {"B": [[9.11, 5.28, 6.87], [4.49, 3.07, 0.89], [9.18, 0.57, 1.01], [1.06, 7.51, 9.79]], "N": [[2.62, 4.49, 4.1], [0.7, 0.63, 4.88], [5.3, 5.65, 2.95], [8.77, 8.12, 7.45], [2.52, 9.87, 2.11], [0.66, 2.55, 6.37], [2.49, 8.83, 4.69], [4.19, 6.87, 0.6], [6.59, 7.06, 7.16], [8.83, 5.42, 8.28], [10.08, 6.16, 6.31], [3.44, 2.03, 0.71], [1.67, 6.13, 9.58], [8.01, 4.33, 2.46], [5.22, 10.37, 1.23], [4.71, 0.92, 6.53], [9.92, 0.29, 7.71], [0.48, 3.61, 9.13], [6.24, 3.33, 4.31], [1.85, 4.98, 1.45], [8.89, 7.15, 1.8], [2.82, 2.41, 8.3], [4.8, 4.15, 10.37], [5.64, 2.69, 8.39], [1.91, 7.36, 7.02], [6.19, 0.59, 3.96], [3.81, 6.26, 5.41], [1.97, 10.35, 7.39], [8.31, 7.36, 4.57], [3.07, 7.01, 2.76], [10.26, 5.55, 3.39], [5.43, 2.97, 2.01], [1.43, 0.29, 10.15], [2.09, 4.75, 7.15], [8.83, 2.33, 4.31], [9.59, 9.7, 0.59], [6.52, 5.64, 9.45], [8.86, 1.73, 1.47], [4.26, 8.65, 6.82], [1.36, 7.89, 0.73], [0.47, 2.96, 3.09], [7.85, 3.08, 9.29], [7.32, 9.67, 6.15], [9.7, 4.84, 0.49], [7.58, 9.1, 2.23], [0.48, 8.29, 8.79], [0.06, 9.02, 3.03], [3.97, 0.14, 9.08], [4.97, 8.55, 3.08], [8.41, 4.63, 5.74], [7.29, 1.93, 6.44], [4.13, 6.33, 8.39]], "O": [[0.1, 8.7, 5.76], [7.4, 0.36, 8.6], [5.55, 8.51, 9.22], [7.88, 7.81, 9.82], [4.16, 3.54, 6.18], [3.86, 1.42, 3.34]], "Si": [[6.28, 3.91, 9.42], [3.74, 5.76, 3.8], [9.32, 5.88, 4.81], [0.94, 4.75, 0.0], [3.69, 10.18, 7.36], [0.14, 2.22, 4.65], [0.93, 9.47, 1.31], [6.31, 0.6, 5.73], [5.06, 9.79, 10.04], [7.17, 1.95, 8.16], [3.07, 7.78, 5.92], [0.15, 7.68, 7.06], [6.33, 4.24, 2.83], [3.09, 4.69, 5.8], [7.64, 7.98, 6.11], [9.07, 2.83, 2.69], [3.22, 8.73, 3.2], [4.82, 7.09, 2.17], [0.83, 9.39, 4.5], [8.87, 8.23, 3.16], [3.62, 0.77, 1.85], [2.47, 6.15, 8.04], [8.41, 9.87, 7.55], [6.12, 9.79, 2.68], [5.39, 2.06, 3.48], [2.47, 6.61, 1.1], [7.69, 6.71, 8.55], [0.74, 0.81, 6.57], [4.85, 5.78, 9.86], [8.41, 8.42, 0.79], [9.16, 5.52, 1.96], [1.43, 3.31, 7.72], [4.32, 2.44, 7.36], [9.19, 4.14, 9.37], [2.77, 1.31, 9.66], [5.14, 7.61, 7.82], [7.68, 3.13, 5.28], [1.25, 4.48, 3.05], [0.8, 9.96, 8.72]]}}, "density": {"method": "The volume that VASP's r²SCAN+rVV10 gave after the learned potential's quench.", "known_error": "It was 4% from the measured density (root mean square) in 45 oxide glasses and dense films.", "g_per_cm3": 2.91}, "thermal_conductivity": {"method": "Calculated by the harmonic theory of Allen and Feldman, in r²SCAN+rVV10 without spin, by our plane-wave PAW DFT code. That relaxed the cell's atoms again at its volume, to 0.003 eV/Å, and found its force constants by perturbation theory, at 500 eV and Γ. They were interpolated to 4×4×4 wavevectors, with the long-ranged forces of the Born charges. A mode's diffusivity sums its couplings to the others by the heat flux, and we gave that sum's delta function a Gaussian's standard deviation of 1.9 meV, which is four spacings of the lower half of the modes. The modes have Bose–Einstein statistics, and the structure is frozen at every temperature. Anharmonicity, the long free paths of sound waves, any electrons' heat and a film's interfaces are left out.", "known_error": "It usually reads low, and it failed its check on films. For about 55 bulk oxide glasses at room temperature, it gave a median 0.8 of the measured value, and 0.65 to 1.1 for eight in ten. About a quarter of those were measured as diffusivities, which we multiplied by our own heat capacities. For 19 oxide and nitride films the median was 0.8 too, but that range was 0.5 to 1.6, and it predicted the changes between one laboratory's films no better than assuming none. In–Zn and In–Ga–Zn oxides read 0.45 to 0.75, and no oxide of Hf or Zr could be checked. Other temperatures are nearly unchecked, and the cold values can be much lower still, as Si₃N₄'s was at 100 K.", "cautions": ["Some of these results are doubtful; see the notes after them."], "at_300_k_w_per_m_k": 1.28, "along_x_y_and_z_at_300_k_w_per_m_k": [1.18, 1.3, 1.36], "by_temperature_w_per_m_k": {"100 K": 0.454, "150 K": 0.741, "200 K": 0.97, "250 K": 1.15, "300 K": 1.28, "400 K": 1.47, "500 K": 1.58, "600 K": 1.65}, "notes_on_the_results": {"cautions": ["In this cell, halving or doubling the Gaussian changes the value at 100 K by 17%."]}}, "dielectric_response": {"method": "Perturbation theory in r²SCAN+rVV10 by our DFT code, on a shifted 2×2×2 mesh, with the ions' part from the harmonic modes at Γ. One soft mode can dominate that part in a cell.", "known_error": "These weren't themselves checked against measurements. In 356 oxide cells both constants were a median 2% above those of a method in VASP, whose static constant erred by about 25% against measured oxides. That one was 1.6 to 1.8 times too high for five of nine films with much La or Zr, and only 0.4 to 0.6 of the four highest measured constants, those of Nb₂O₅, SrTa₂O₆, LaLuO₃ and a bismuth borate.", "electronic_dielectric_constant": 3.88, "static_dielectric_constant": 7.74, "mean_born_charges_e": {"B": 1.94, "N": -2.36, "O": -2.02, "Si": 3.26}}, "notes_on_the_results": {"caution": ["In this cell, as last relaxed in r²SCAN+rVV10 by our DFT code, boron has only two neighbours within 2 Å at 1 of 4 sites. The learned potential's fast quench often leaves such atoms, which a real glass needn't have. In r²SCAN+rVV10, cells with them typically have a harmonic mode at 1,800 to 2,100 cm⁻¹, which cells without them lack."]}, "run_times": ["r²SCAN+rVV10 relaxation, perturbation theory with a field and Allen–Feldman sums in our DFT code (101 atoms): 338 s on 16 vCPUs (AMD EPYC)."]}